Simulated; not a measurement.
{"formula": "ZrAl", "space_group": "P4/mmm", "property": "electric field gradients and quadrupole couplings", "method": {"name": "r²SCAN", "program": "dft", "known_error": "In our tests on 74 crystals, 83 quadrupole couplings of various elements lay typically 10% from the measured ones, and within 25% four times in five, though small ones can be far off."}, "notes": ["The gradients are for atoms at rest. Vzz is the tensor's principal value of largest size. A coupling is the size of eQVzz/h, for the isotope's tabulated quadrupole moment Q (Stone, IAEA, INDC(NDS)-0833, 2021)."], "caution": "Some of these results are doubtful; see the notes after them.", "values": {"sites": {"Zr": {"Vzz_1e21_V_per_m2": 3.6, "asymmetry": 0.0, "isotope": "91Zr", "quadrupole_coupling_size_MHz": 15.3, "highest_NQR_line_MHz": 4.59}, "Al": {"Vzz_1e21_V_per_m2": -2.68, "asymmetry": 0.0, "Vzz_axis": "along c", "isotope": "27Al", "quadrupole_coupling_size_MHz": 9.51, "highest_NQR_line_MHz": 2.85}}}, "structure": {"cell": {"a": 3.037, "c": 4.17}, "sites": [["Zr", "1a", 0, 0, 0], ["Al", "1d", 0.5, 0.5, 0.5]], "relaxed_in": "r²SCAN", "starting_structure": "a calculated one from the Alexandria database"}, "ground_state": {"method": "r²SCAN", "program": "dft", "energy_above_hull_meV_per_atom": 63, "magnetic_order": "none"}, "notes_on_the_results": {"notes": ["By Löwdin's projections, Al's p orbital along the axis of Vzz holds 0.91 electrons, and the two across it 0.73 each on average. These counts move charge from anions to cations, so they compare only between sites with like neighbours, and to about 0.03 electron. In our tests an imbalance of under 0.2 electron followed the gradient poorly.", "At Zr, a coarser mesh of k-points may change the gradient by up to a quarter, or by 0.04 × 10²¹ V/m² where it is small.", "The remaining notes are on the crystal's structure and ground state.", "The crystal's relaxation began in space group Cmmm with 4 atoms in the primitive cell, and ended within 0.03 Å of the higher symmetry of space group P4/mmm.", "Another structure of this formula, one from the Materials Project in space group Cmcm, lies 41 meV per atom below the crystal."]}, "run_times": {"this_property": ["r²SCAN single point with electric field gradients, 2 runs (2 atoms): 14 s (10,108 k-points) and 29 s (25,688 k-points) on 4 vCPUs (Intel Xeon).", "r²SCAN single point (2 atoms, 5,324 k-points): 14 s on 4 vCPUs (Intel Xeon).", "Together these used 3.8 vCPU-minutes."]}}